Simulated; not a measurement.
{"material": "amorphous HfO₂", "defect": "Cl in place of O", "method": "These results are calculated by density functional theory, in the hybrid HSE06 unless a key names another functional. The film is modelled by 6 periodic cells, with no surface, which were chosen from 12 for a low energy and a wide gap. First the learned potential PET-MAD-S 1.6 quenched them from the melt at about 70 K/ps, with springs to keep hot anions from pairing. r²SCAN then aged each by keeping whichever of over 100 local disturbances lowered it, and r²SCAN+rVV10 relaxed it to zero stress. Plain r²SCAN then relaxed its atoms once more. Each site is a random O atom of a cell. The film only relaxes about the defect, and isn't melted or annealed with it, so an impurity that was there during growth may be bonded otherwise. Our plane-wave PAW DFT code relaxed each charge at fixed volume and spin, first in r²SCAN (500 eV) from distorted starts and from the neighbouring charges' structures, and then in HSE06 (450 eV) from the best of those, at Γ. Spin–orbit coupling and zero-point motion are left out. Charged cells have Kumagai and Oba's correction, and vertical levels that of Gake et al., both in our own code, with the film's dielectric constants from perturbation theory in r²SCAN, at Γ in one to three of its cells.", "known_error": "In our tests, mostly on vacancies, H and main-group guests in oxides and nitrides, a site's thermodynamic level in HSE06 moved by 0.05 eV in VASP at the same structures (root mean square), by 0.2 in a cell four times as large, and by 0.2 with 60% more starts, which moved a mean of six sites by 0.1. Most hardly moved, and a few by 1 eV or more. Those starts moved HSE06's vertical levels by 0.4 eV, and formation energies in both HSE06 and r²SCAN by 0.2, apart from two sites in Si₃N₄. Where we compared them, HSE06's gaps of such cells lay from about 1.5 eV under measured ones (SiO₂ and AlN) to about 1 over (Nb₂O₅), so whether a level near an edge is in a real film's gap isn't settled.", "check_against_measurements": "In HSE06, eleven vertical levels in amorphous oxides were 0.9 eV from measured absorption, photoemission and detrapping energies (root mean square), which misses our bar of 0.6, though an absorption also has the attraction that these leave out. The error in a change was 1.2 eV, against 2.1 for predicting none. HSE06's thermodynamic levels in two silicate glasses failed against redox potentials in melts: under 80% of pairs were in order, and changes were worse than predicting none. A melt compensates each charge and these cells don't, and the errors follow the defect's charge, by about 1 eV for each unit.", "definitions": "A level is the Fermi level at which two relaxed charges are equal in energy, whatever barrier lies between them. A vertical level keeps the atoms of its first charge, and has no attraction between electron and hole. Each method's edges are its own highest filled and lowest empty levels of the same cell with nothing added. They can be tail states, and they and the film's own traps can lie on the miscoordinated atoms that a fast quench leaves. U is the level at which a charge gains an electron less that at which it loses one. It is given only at sites where every carrier is on or beside the defect, so its mean needn't be the difference of the mean levels. A carrier counts as spread if under about half of it lies in a sphere of 15 atoms' volume. So small a cell can't hold a shallow, hydrogen-like state. A state with no unpaired electron is spin-restricted. Each method has its own state of each charge, which is the lowest that it found, except that one with a spread carrier has to be 0.7 eV lower to count, and one with a carrier trapped elsewhere 0.5 eV. Charges that weren't tried can be lower, as the film itself can trap further carriers. A bond is any contact within 0.45 Å of the covalent radii's sum that no third atom bridges at over 80°. Formation energies have the Fermi level at the method's own valence edge, and exchange atoms with Cl₂ molecules and O₂ molecules. They leave out what the glass itself gained, where undoing the defect shows a gain. An atom's spin or share is that in its Voronoi cell.", "charges_tried": ["+1", "0", "−1"], "site": "3 of 6", "place_angstrom": [0.47, 6.8, 9.77], "bonds_of_the_O_that_was_there_in_r2scan": "Hf at 1.99, Hf at 2.04, Hf at 2.27 Å", "the_host_cells_atoms_by_number_of_bonds_in_r2scan": {"Hf": {"5": 1, "6": 13, "7": 21, "8": 1}, "O": {"2": 1, "3": 49, "4": 21, "5": 1}}, "structure_before_relaxing_made_from_the_r2scan_host": {"lattice_angstrom": [[10.938, -0.028, -0.03], [-0.025, 11.198, -0.152], [-0.032, -0.155, 10.97]], "positions_angstrom": {"Hf1": [6.68, 6.66, 3.52], "Hf2": [5.98, 1.16, 1.39], "Hf3": [10.53, 9.28, 6.73], "Hf4": [8.79, 0.35, 9.76], "Hf5": [5.12, 8.15, 1.07], "Hf6": [5.06, 5.29, 9.14], "Hf7": [2.03, 9.23, 1.51], "Hf8": [10.78, 1.2, 7.3], "Hf9": [0.88, 11.02, 4.26], "Hf10": [2.1, 4.07, 8.31], "Hf11": [7.64, 8.37, 9.2], "Hf12": [6.44, 10.15, 6.79], "Hf13": [2.28, 2.23, 1.56], "Hf14": [10.41, 8.07, 0.11], "Hf15": [1.04, 5.84, 5.53], "Hf16": [5.57, 2.1, 8.78], "Hf17": [10.15, 6.3, 8.27], "Hf18": [4.31, 5.18, 5.21], "Hf19": [4.87, 4.41, 1.29], "Hf20": [6.79, 6.37, 6.71], "Hf21": [10.22, 4.42, 2.96], "Hf22": [9.7, 7.99, 3.35], "Hf23": [2.2, 5.89, 10.92], "Hf24": [1.15, -0.02, 10.28], "Hf25": [4.48, 10.11, 9.85], "Hf26": [7.17, 3.62, 3.73], "Hf27": [3.73, 8.35, 4.34], "Hf28": [1.99, 2.65, 5.27], "Hf29": [8.8, 1.16, 4.87], "Hf30": [8.14, 5.59, 0.51], "Hf31": [3.17, 10.43, 6.83], "Hf32": [6.45, 10.24, 3.34], "Hf33": [9.12, 10.87, 1.59], "Hf34": [5.0, 1.33, 5.14], "Hf35": [8.44, 3.49, 8.12], "Hf36": [10.64, 3.07, 10.77], "O37": [4.13, 3.11, 4.81], "O38": [10.12, 0.3, 3.44], "O39": [2.72, 10.81, 8.86], "O40": [5.93, 8.7, 10.24], "O41": [3.45, 8.84, 10.97], "O42": [2.77, 8.72, 6.07], "O43": [6.44, 3.84, 8.11], "O44": [6.55, 6.6, 8.76], "O45": [6.88, 2.2, 5.1], "O46": [9.47, 10.98, 6.2], "O47": [2.85, 4.48, 1.15], "O48": [9.28, 4.02, 1.08], "O49": [10.67, 6.25, 3.95], "O50": [9.57, 6.83, 1.56], "O51": [7.49, 10.39, 8.51], "O52": [5.23, 0.78, 10.31], "O53": [7.72, 0.53, 11.42], "O54": [2.3, 9.81, 3.5], "O55": [0.19, 7.32, 6.65], "O56": [2.79, 6.46, 4.64], "O57": [10.61, 10.83, 8.56], "O58": [3.47, 7.97, 2.3], "O59": [5.57, 10.28, 1.34], "O60": [8.95, 9.64, -0.3], "O61": [5.37, 0.91, 7.2], "O62": [8.14, 7.46, 4.57], "O63": [7.1, 8.33, 7.02], "O64": [10.7, 9.17, 4.68], "O65": [1.09, 4.36, 10.06], "O66": [9.1, 3.02, 3.86], "O67": [8.19, 9.33, 2.62], "O68": [4.89, 10.07, 5.2], "O69": [5.29, 7.09, 5.11], "O70": [1.27, 7.32, 1.15], "O71": [0.41, 4.92, 7.39], "O72": [1.51, 1.97, 10.61], "O73": [8.54, 5.43, 7.22], "O74": [4.37, 6.29, 0.14], "O75": [7.69, 0.67, 2.88], "O76": [10.01, 2.09, 9.04], "O77": [4.01, 3.38, 8.98], "O78": [9.32, 4.5, 9.63], "O79": [0.77, 4.07, 4.46], "O80": [5.13, 5.16, 3.13], "O81": [9.46, 8.28, 8.15], "O82": [4.26, 2.41, 1.27], "O83": [7.54, 1.86, 9.11], "O84": [6.68, 6.8, 1.4], "O85": [0.9, 9.48, -0.3], "O86": [7.26, 10.9, 5.1], "O87": [6.61, 5.03, 5.09], "O88": [9.15, 2.34, 6.62], "O89": [2.61, 4.49, 6.27], "O90": [5.66, 8.41, 3.12], "O91": [1.95, 1.58, 3.46], "O92": [3.05, 0.81, 5.67], "O93": [2.23, 11.33, 0.97], "O94": [5.2, 0.71, 3.31], "O95": [0.23, 1.56, 5.35], "O96": [3.02, 5.78, 8.99], "O97": [1.09, 10.68, 6.47], "O98": [4.92, 5.58, 7.08], "O99": [10.31, 0.84, 0.31], "O100": [0.56, 3.38, 1.78], "O101": [10.72, 9.29, 1.93], "O102": [6.3, 4.62, -0.23], "O103": [8.11, 5.24, 2.87], "O104": [4.79, 9.66, 7.92], "O105": [6.48, 3.09, 1.97], "O106": [8.74, 6.89, 10.13], "O107": [1.59, 2.31, 7.4], "Cl108": [0.47, 6.8, 9.77]}}, "gap_in_hse06_ev": 5.76, "gap_in_r2scan_ev": 4.62, "levels": [{"charges": "+1/0", "above_valence_edge_in_hse06_ev": 4.69, "below_conduction_edge_in_hse06_ev": 1.07, "above_valence_edge_in_r2scan_ev": 4.28, "notes_on_hse06": ["Here a carrier lies mainly on the film's atoms beyond the defect's first neighbours at charge 0, in a trap that the film has anyway or that the defect made."]}, {"charges": "0/−1", "above_valence_edge_in_hse06_ev": 4.93, "below_conduction_edge_in_hse06_ev": 0.83, "above_valence_edge_in_r2scan_ev": 3.64, "notes_on_hse06": ["Here a carrier lies mainly on the film's atoms beyond the defect's first neighbours at charge 0 and −1, in a trap that the film has anyway or that the defect made."]}], "states_in_hse06": [{"charge": "+1", "unpaired_electrons": 0, "lowest_of_the_charges_tried_at_fermi_levels": "below 4.69 eV", "formation_energy_in_hse06_ev": -0.73, "formation_energy_in_r2scan_ev": 0.02, "correction_included_in_hse06_ev": 0.18, "bonds_of_the_added_Cl": "Hf at 2.53, Hf at 2.72, Hf at 2.97, Hf at 3.20 Å", "unpaired_electrons_tried_in_either_method": [0], "starts": {"HSE06": 2, "r²SCAN": 9}, "largest_force_ev_per_angstrom": 0.019, "relaxed_positions_of_atoms_that_moved_over_0.15_angstrom": {"Hf17": [9.99, 6.25, 8.11], "Hf23": [2.41, 5.88, 11.02], "O44": [6.7, 6.53, 8.77], "O48": [9.34, 4.14, 1.03], "O49": [10.73, 6.23, 3.8], "O50": [9.49, 6.98, 1.53], "O55": [-0.1, 7.23, 6.39], "O63": [6.94, 8.34, 7.05], "O65": [1.05, 4.61, 10.07], "O70": [1.23, 7.35, 0.92], "O81": [9.3, 8.24, 7.96], "O85": [0.83, 9.67, -0.16], "O96": [3.15, 5.73, 9.06], "O106": [8.96, 6.91, 10.04], "Cl108": [1.03, 7.59, 9.02]}}, {"charge": "0", "unpaired_electrons": 1, "carriers": "some trapped elsewhere in the film", "lowest_of_the_charges_tried_at_fermi_levels": "above 4.69 eV and below 4.93 eV", "formation_energy_in_hse06_ev": 3.96, "formation_energy_in_r2scan_ev": 4.29, "bonds_of_the_added_Cl": "Hf at 2.63, Hf at 2.83 Å", "atoms_with_most_spin": [{"atom": "Hf17", "spin": 0.34, "from_the_added_atom_angstrom": 2.8, "bonds": "O at 2.04, O at 2.07, O at 2.08, O at 2.17, O at 2.38, O at 2.42, Cl at 2.83 Å"}, {"atom": "Hf14", "spin": 0.31, "from_the_added_atom_angstrom": 3.5, "bonds": "O at 2.05, O at 2.05, O at 2.12, O at 2.12, O at 2.14, O at 2.22 Å"}], "other_minima": [{"uncorrected_energy_over_this_in_hse06_ev": 0.53, "unpaired_electrons": 1, "carriers": "on or beside the defect"}], "unpaired_electrons_tried_in_either_method": [1], "starts": {"HSE06": 2, "r²SCAN": 14}, "largest_force_ev_per_angstrom": 0.017, "relaxed_positions_of_atoms_that_moved_over_0.15_angstrom": {"Hf23": [2.38, 5.82, 11.03], "O42": [2.67, 8.79, 5.84], "O49": [10.75, 6.23, 3.77], "O55": [-0.33, 7.18, 6.33], "O58": [3.38, 7.88, 2.2], "O65": [1.06, 4.55, 10.07], "O70": [1.2, 7.33, 0.79], "O71": [0.48, 5.05, 7.44], "O85": [0.79, 9.59, -0.29], "Cl108": [1.45, 8.02, 8.3]}}, {"charge": "−1", "unpaired_electrons": 0, "carriers": "some trapped elsewhere in the film", "lowest_of_the_charges_tried_at_fermi_levels": "above 4.93 eV", "formation_energy_in_hse06_ev": 8.88, "formation_energy_in_r2scan_ev": 7.94, "correction_included_in_hse06_ev": -0.03, "bonds_of_the_added_Cl": "Hf at 2.61, Hf at 2.76 Å", "trapped_pairs": [{"what": "a pair of electrons", "mainly_on": [{"atom": "Hf14", "share": 0.32, "from_the_added_atom_angstrom": 3.5, "bonds": "O at 2.02, O at 2.02, O at 2.10, O at 2.16, O at 2.25 Å"}, {"atom": "Hf17", "share": 0.23, "from_the_added_atom_angstrom": 3.4, "bonds": "O at 2.02, O at 2.07, O at 2.08, O at 2.20, O at 2.31, O at 2.53 Å"}]}], "other_minima": [{"uncorrected_energy_over_this_in_hse06_ev": 0.38, "unpaired_electrons": 2}, {"uncorrected_energy_over_this_in_hse06_ev": 0.64, "unpaired_electrons": 2}, {"uncorrected_energy_over_this_in_hse06_ev": 0.67, "unpaired_electrons": 2}], "unpaired_electrons_tried_in_either_method": [0, 2], "starts": {"HSE06": 7, "r²SCAN": 26}, "largest_force_ev_per_angstrom": 0.027, "relaxed_positions_of_atoms_that_moved_over_0.15_angstrom": {"Hf3": [10.42, 9.24, 6.92], "Hf4": [8.75, 0.25, 9.58], "Hf7": [2.13, 9.33, 1.63], "Hf9": [0.79, 10.87, 4.11], "Hf10": [2.03, 4.18, 8.17], "Hf12": [6.63, 10.3, 6.84], "Hf15": [1.04, 5.97, 5.39], "Hf17": [10.1, 5.98, 8.73], "Hf22": [9.83, 8.11, 3.77], "Hf25": [4.78, 10.13, 9.77], "Hf27": [3.87, 8.45, 4.34], "Hf29": [8.89, 1.16, 4.63], "Hf30": [8.32, 5.74, 0.8], "Hf31": [2.95, 10.36, 7.04], "Hf33": [9.08, 10.96, 1.43], "Hf35": [8.35, 3.38, 8.01], "O38": [10.24, 0.49, 3.08], "O39": [2.88, 10.98, 9.04], "O40": [5.88, 8.41, 10.23], "O41": [3.56, 9.08, 11.05], "O42": [2.86, 8.78, 5.94], "O46": [8.86, 10.69, 7.33], "O49": [10.78, 6.18, 3.71], "O50": [9.53, 7.1, 1.68], "O51": [6.95, 10.33, 8.94], "O54": [2.59, 10.0, 3.55], "O55": [-0.03, 7.71, 5.69], "O57": [10.81, 10.92, 8.67], "O59": [5.8, 10.27, 1.28], "O61": [5.61, 0.98, 7.19], "O64": [10.01, 9.88, 4.94], "O65": [0.84, 4.5, 9.89], "O67": [8.41, 9.41, 2.65], "O68": [5.2, 10.07, 5.07], "O70": [1.33, 7.46, 0.91], "O71": [0.51, 5.44, 7.36], "O77": [3.86, 3.38, 8.51], "O78": [9.15, 4.4, 9.67], "O80": [5.21, 5.03, 3.2], "O81": [9.53, 7.91, 8.21], "O82": [4.25, 2.44, 1.48], "O84": [6.53, 6.49, 1.38], "O85": [0.61, 9.77, 0.19], "O86": [7.51, 10.91, 5.07], "O88": [9.03, 2.14, 6.54], "O90": [5.82, 8.39, 3.01], "O92": [3.12, 0.82, 5.98], "O93": [2.23, 11.43, 1.1], "O95": [0.06, 1.38, 5.29], "O97": [0.94, 10.67, 6.42], "O99": [10.24, 1.0, 0.17], "O101": [11.27, 9.21, 2.77], "O102": [5.64, 4.02, -0.56], "O105": [6.57, 3.18, 1.84], "O106": [8.65, 6.89, 10.29], "O107": [1.31, 2.45, 7.33], "Cl108": [1.5, 8.42, 8.37]}}]}